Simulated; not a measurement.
{"molecule": "Ni(O2CH)", "what": "How (formato)nickel ionises, takes up an electron and breaks into ions, in the gas", "formula": "CHNiO2", "ligands": {"O2CH": "formato"}, "about": "Each species is calculated as one molecule in vacuum, in its lowest form found. Molecules are chosen to fill series, and some have never been made.", "series": ["The ions of M(O2CH), in the gas", "The ions of NiX, in the gas", "Ions by the loss of O2CH from M(O2CH), in the gas", "Ions by the loss of X from NiX, in the gas"], "method": {"program": "PySCF 2.15.1, with density fitting. Our own code converges most of its orbitals, by direct minimisation, moves the atoms, and does some of its sums in a faster order.", "structures": "Relaxed in ωB97X-D3(BJ) and def2-TZVP (def2-SVP on C and H past 12 atoms), with core potentials beyond Kr, and with diffuse s and p functions for an anion. Differences of its forces gave the harmonic vibrations. Hirshfeld's charges and spins rest on spherical, spin-restricted Hartree–Fock atoms in their ground configurations, with fractional fillings.", "search": "A neutral's shapes, conformers and spins were searched with the learned potential OrbMol-v2, and then with DFT. Each ion was relaxed in its likely spins, first in def2-SVP, from the neutral's structure, from forms that the potential proposed and, with up to 8 atoms, from stretched and bent ones. It's the lowest form that any start reached, even if its bonds changed. Other isomers weren't searched for, and may lie lower.", "energies": "Differences of single points on those structures, with all electrons and scalar relativity (X2C), in x2c-TZVPPall with diffuse s, p and d functions (on H, x2c-TZVPall with a diffuse s). Each electronic state is the lowest found in ωB97X-D3(BJ), and the other methods start from it. Open shells are unrestricted, and so is a singlet where that was found to lower it. The main method is ωB97M-V, whose VV10 term is added after convergence, and B2GP-PLYP is a double hybrid. Each species has the spin that is lowest in ωB97M-V, unless all three other functionals put another lower. PBE0, and r²SCAN more so, tend to spread a hole or an extra electron too widely, which makes such ions too stable. An anion counts only if it holds its electron, in ωB97M-V and at its own structure, since the energy of one that doesn't depends on the basis.", "CCSD(T)": "On BHandHLYP's determinant of the same state, in x2c-QZVPPall with diffuse s to f functions (on H, x2c-TZVPPall with diffuse s and p). The empty orbitals are cut to the natural ones with fillings over about 10⁻⁴, and MP2 adds the rest. The valence is correlated, with the outer core of groups 1 to 12 and the filled d shell of groups 13 and 14. It isn't extrapolated to a complete basis.", "shared_terms": "Every method's value includes the same spin–orbit shift, from two-component X2C with Boettger's screening, in a split-valence basis, with 30% exact and 70% non-collinear Slater exchange, whose spin part is scaled where a transition metal's spin would otherwise change. In tests that scaling itself lowered a state by up to 0.14 eV (2% of an ionisation energy), and which states had it isn't recorded. The shift can also miss much of a degenerate level's lowering, which matters most in small radicals of heavy metals. Adiabatic values and thresholds are for 0 K, with the same unscaled zero-point energies. Vertical ones have none. An affinity is positive where the anion lies below the neutral.", "neutrals_whose_search_was_refined_in_PBE0-D3(BJ)_in_dft": ["O2CH"]}, "checks_against_measurements": ["On 24 measured vertical ionisation energies of transition metals' compounds (d⁰ and d¹⁰ halides and oxides, metallocenes and two carbonyls), ωB97M-V is off by a mean of 0.22 eV (2.3%), which passes the limit of 5% that was set beforehand, as do its trends. It had no case like this one, so this counts as unchecked.", "On 23 measured adiabatic ionisation energies of transition metals' compounds (small oxides, carbonyls, Cp compounds and three monofluorides), ωB97M-V is off by a mean of 0.22 eV (2.9%), which passes the limit of 5% that was set beforehand, as do its trends. It had no case like this one, so this counts as unchecked.", "On 36 measured adiabatic electron affinities of transition metals' compounds (mostly oxides and carbonyls, with only two halides), ωB97M-V is off by a mean of 0.20 eV (9.8%), which passes the limit of 12% that was set beforehand, as do its trends. It had no case like this one, so this counts as unchecked.", "On 14 measured vertical detachment energies (two thirds of them of metal halides' closed-shell anions), ωB97M-V is off by a mean of 0.13 eV (2.7%), but that is too few to judge. It gave no value for 1 more. Its mean signed error is -2.0%, and its largest is 0.22 eV. Its differences between related molecules are 17% off, and 5 of the 5 that are clearly not zero have the right sign. The other methods' mean errors are PBE0-D3(BJ) 11.1% on 14, r²SCAN-D4 15.0% on 14, B2GP-PLYP-D3(BJ) 5.4% on 14, CCSD(T) 1.2% on 14.", "On 16 measured thresholds of dissociative ionisation (of halomethanes, three hydrides and three carbonyls), ωB97M-V is off by a mean of 0.25 eV (2.1%), which passes the limit of 3% that was set beforehand, as do its trends. It had no case like this one, so this counts as unchecked.", "Vertical affinities and the other thresholds have no check of their own."], "check_of_the_search": "120 of these molecules, of up to 25 atoms, were drawn at random and calculated again from other starts, with twice the search. Of 63 main-group ones, 59 kept their ionisation energies and adiabatic affinity within 0.05 eV (about 0.5% of an ionisation energy), and in 1 a value changed by over 0.2 eV or only one search found the ion. Of 57 with a transition metal, 54 kept their ionisation energies and adiabatic affinity within 0.05 eV (about 0.5% of an ionisation energy), and in none a value changed by over 0.2 eV or only one search found the ion.", "check_in_a_second_code": "Psi4 1.11 repeated ωB97M-V's single points for 56 small molecules drawn at random, from its own first guess and with no search for the electronic state. Of 99 adiabatic ionisation energies and affinities, 88 agree within 0.02 eV (about 0.2% of an ionisation energy, or 1% of an affinity), and 9 differ by over 0.1 eV. In 8 of those Psi4's total energies are the higher, as they would be if it stopped in a higher state. The median difference is 0.3 meV. ", "doubts": ["Some of these results are doubtful; see the notes after them."], "ionisation": {"vertical_ionisation_energy": {"eV": {"ωB97M-V": 8.48, "PBE0-D3(BJ)": 8.37, "r²SCAN-D4": 8.26, "B2GP-PLYP-D3(BJ)": 8.91, "CCSD(T)": 8.62}, "agreement": "They agree on its sign, and span 0.65 eV (8% of ωB97M-V's).", "of_which_eV": {"spin–orbit": -0.01}}, "adiabatic_ionisation_energy": {"eV": {"ωB97M-V": 8.32, "PBE0-D3(BJ)": 8.22, "r²SCAN-D4": 8.12, "B2GP-PLYP-D3(BJ)": 8.75, "CCSD(T)": 8.42}, "agreement": "They agree on its sign, and span 0.63 eV (8% of ωB97M-V's).", "of_which_eV": {"zero-point": 0.02, "spin–orbit": -0.01}}, "the_ion's_relaxation_from_the_neutral's_structure_in_ωB97M-V_eV": -0.17, "the_orbital_that_is_emptied_in_ωB97M-V": {"percent_on": {"Ni 3d": 86, "Ni 4s": 12}, "rms_radius_Å": 0.9, "without_that_electron_it_is_a": "triplet"}}, "attachment": {"vertical_electron_affinity": {"eV": {"ωB97M-V": 0.73, "PBE0-D3(BJ)": 0.89, "r²SCAN-D4": 1.08, "B2GP-PLYP-D3(BJ)": -0.06, "CCSD(T)": 0.73}, "agreement": "They disagree on its sign, and span 1.14 eV (156% of ωB97M-V's).", "of_which_eV": {"spin–orbit": 0.0}}, "adiabatic_electron_affinity": {"eV": {"ωB97M-V": 0.8, "PBE0-D3(BJ)": 0.95, "r²SCAN-D4": 1.06, "B2GP-PLYP-D3(BJ)": 0.89, "CCSD(T)": 0.6}, "agreement": "They agree on its sign, and span 0.46 eV (58% of ωB97M-V's).", "of_which_eV": {"zero-point": 0.01, "spin–orbit": 0.0}}, "anion's_vertical_detachment_energy": {"eV": {"ωB97M-V": 1.24, "PBE0-D3(BJ)": 1.39, "r²SCAN-D4": 1.6, "B2GP-PLYP-D3(BJ)": 1.34, "CCSD(T)": 1.13}, "agreement": "They agree on its sign, and span 0.47 eV (38% of ωB97M-V's).", "of_which_eV": {"spin–orbit": 0.0}}, "the_ion's_relaxation_from_the_neutral's_structure_in_ωB97M-V_eV": -0.05, "the_extra_electron's_orbital_in_the_relaxed_anion_in_ωB97M-V": {"percent_on": {"Ni 4s": 72, "O 2p": 6, "beyond the free atoms' filled and partly filled shells": 18}, "rms_radius_Å": 2.1, "without_that_electron_it_is_a": "doublet"}}, "breaking": {"a_threshold_is": "The least energy that an electron has to bring, for two parts at rest in their lowest forms. An ion can appear later than that, since no barrier or rate of breaking is calculated, and attachment happens only at the molecule's resonances, which aren't calculated either. A negative threshold means that the step gives out energy. To break a bond into neutrals or an ion pair, an electron usually has to excite the molecule first, which can take several eV more than the energy given. Only the breaks that are listed were calculated, and another, such as one within a ligand or the loss of H2 or HX, may need less.", "breaks": [{"parts": [{"species": "Ni", "name": "nickel atom", "spins": {"Ni": "triplet", "Ni⁺": "doublet", "Ni⁻": "doublet"}, "in_ωB97M-V_eV": {"adiabatic ionisation energy": 7.5, "adiabatic electron affinity": 1.06}}, {"species": "O2CH", "name": "the neutral radical of the formato ligand", "spins": {"O2CH": "doublet", "O2CH⁺": "singlet", "O2CH⁻": "singlet"}, "in_ωB97M-V_eV": {"adiabatic ionisation energy, to O2CH⁺ (rearranged)": 7.45, "adiabatic electron affinity": 3.5}, "notes": ["O2CH⁺ has 1 stretched or broken C–H bond (1.91 Å) and 1 new O–H contact at a bonding distance (0.99 Å).", "In the search's def2-SVP, the lowest form with the neutral's bonds is a triplet 4.2 eV higher, which may not be a minimum."]}], "thresholds": [{"bond dissociation energy at 0 K": "Ni(O2CH) → Ni + O2CH", "eV": {"ωB97M-V": 4.21, "PBE0-D3(BJ)": 3.86, "r²SCAN-D4": 3.82, "B2GP-PLYP-D3(BJ)": 4.22, "CCSD(T)": 4.41}, "agreement": "They agree on its sign, and span 0.59 eV (14% of ωB97M-V's).", "of_which_eV": {"zero-point": -0.15, "spin–orbit": -0.01}}, {"dissociative ionisation": "e⁻ + Ni(O2CH) → Ni⁺ + O2CH + 2 e⁻", "eV": {"ωB97M-V": 11.72, "PBE0-D3(BJ)": 11.68, "r²SCAN-D4": 12.1, "B2GP-PLYP-D3(BJ)": 11.87, "CCSD(T)": 12.0}, "agreement": "They agree on its sign, and span 0.42 eV (4% of ωB97M-V's).", "of_which_eV": {"zero-point": -0.15, "spin–orbit": -0.04}, "dissociation_energy_of_Ni(O2CH)⁺_into_these_in_ωB97M-V_eV": 3.4}, {"dissociative ionisation": "e⁻ + Ni(O2CH) → Ni + O2CH⁺ (rearranged) + 2 e⁻", "eV": {"ωB97M-V": 11.66, "PBE0-D3(BJ)": 11.51, "r²SCAN-D4": 11.62, "B2GP-PLYP-D3(BJ)": 11.58, "CCSD(T)": 11.83}, "agreement": "They agree on its sign, and span 0.32 eV (3% of ωB97M-V's).", "of_which_eV": {"zero-point": -0.05, "spin–orbit": -0.01}, "dissociation_energy_of_Ni(O2CH)⁺_into_these_in_ωB97M-V_eV": 3.34}, {"dissociative attachment": "e⁻ + Ni(O2CH) → Ni⁻ + O2CH", "eV": {"ωB97M-V": 3.15, "PBE0-D3(BJ)": 2.85, "r²SCAN-D4": 2.84, "B2GP-PLYP-D3(BJ)": 3.23, "CCSD(T)": 3.23}, "agreement": "They agree on its sign, and span 0.39 eV (12% of ωB97M-V's).", "of_which_eV": {"zero-point": -0.15, "spin–orbit": -0.03}, "dissociation_energy_of_Ni(O2CH)⁻_into_these_in_ωB97M-V_eV": 3.95}, {"dissociative attachment": "e⁻ + Ni(O2CH) → Ni + O2CH⁻", "eV": {"ωB97M-V": 0.72, "PBE0-D3(BJ)": 0.52, "r²SCAN-D4": 0.62, "B2GP-PLYP-D3(BJ)": 0.61, "CCSD(T)": 0.83}, "agreement": "They agree on its sign, and span 0.31 eV (43% of ωB97M-V's).", "of_which_eV": {"zero-point": -0.09, "spin–orbit": -0.01}, "dissociation_energy_of_Ni(O2CH)⁻_into_these_in_ωB97M-V_eV": 1.51}, {"ion pair": "e⁻ + Ni(O2CH) → Ni⁺ + O2CH⁻ + e⁻", "eV": {"ωB97M-V": 8.22, "PBE0-D3(BJ)": 8.35, "r²SCAN-D4": 8.9, "B2GP-PLYP-D3(BJ)": 8.26, "CCSD(T)": 8.43}, "agreement": "They agree on its sign, and span 0.68 eV (8% of ωB97M-V's).", "of_which_eV": {"zero-point": -0.09, "spin–orbit": -0.04}}]}], "notes": ["In ωB97M-V the lowest dissociative ionisation here is e⁻ + Ni(O2CH) → Ni + O2CH⁺ (rearranged) + 2 e⁻, at 11.66 eV. It's the lowest in the other methods too.", "Of the thresholds given, the lowest whose ion keeps its own bonds is e⁻ + Ni(O2CH) → Ni⁺ + O2CH + 2 e⁻, at 11.72 eV.", "In ωB97M-V the lowest dissociative attachment here is e⁻ + Ni(O2CH) → Ni + O2CH⁻, at 0.72 eV. It's the lowest in the other methods too."]}, "structures": [{"species": "Ni(O2CH)", "spin": "doublet", "⟨S²⟩_in_ωB97M-V": 0.78, "spins_relaxed": ["doublet", "quartet"], "starts_relaxed": {"by the learned potential": 30, "by DFT": 10}, "in_ωB97X-D3(BJ)": {"parts": [{"part": "Ni", "count": 1, "Hirshfeld_charge_e": 0.34, "Hirshfeld_spin": 0.94}, {"part": "O2CH", "count": 1, "distances_Å": {"Ni–O": [2.019, 2.022]}, "Hirshfeld_charge_e": -0.34, "Hirshfeld_spin": 0.06}], "angles_degrees": {"O–Ni–O": [66]}, "zero_point_energy_eV": 0.638, "harmonic_wavenumbers_cm⁻¹": "284 308 376 825 1076 1329 1414 1613 3070", "atoms_Å": "Ni 0.000 0.000 0.000; O -1.487 1.365 0.041; C -2.276 0.382 0.006; O -1.854 -0.806 -0.036; H -3.360 0.565 0.014"}}, {"species": "Ni(O2CH)⁺", "spin": "triplet", "⟨S²⟩_in_ωB97M-V": 2.0, "spins_relaxed": ["singlet", "triplet"], "electronic_energies_of_other_low_spins_over_this_one_eV": {"singlet": {"ωB97M-V": 0.31, "PBE0-D3(BJ)": 0.33, "r²SCAN-D4": 0.31, "B2GP-PLYP-D3(BJ)": 0.47, "note": "This is a mixture of spins (⟨S²⟩ is 0.73 in ωB97M-V), so the pure singlet's gap may differ much."}}, "starts_relaxed": {"by the learned potential": 32, "by DFT": 6}, "in_ωB97X-D3(BJ)": {"parts": [{"part": "Ni", "count": 1, "Hirshfeld_charge_e": 0.97, "Hirshfeld_spin": 1.68}, {"part": "O2CH", "count": 1, "distances_Å": {"Ni–O": [1.919, 1.92]}, "Hirshfeld_charge_e": 0.03, "Hirshfeld_spin": 0.32}], "angles_degrees": {"O–Ni–O": [68]}, "zero_point_energy_eV": 0.653, "harmonic_wavenumbers_cm⁻¹": "362 412 469 859 1085 1267 1409 1498 3179", "atoms_Å": "Ni 0.000 0.000 0.000; O -1.375 1.339 0.046; C -2.227 0.393 0.040; O -1.751 -0.787 0.009; H -3.303 0.583 0.062"}}, {"species": "Ni(O2CH)⁻", "spin": "triplet", "⟨S²⟩_in_ωB97M-V": 2.02, "spins_relaxed": ["singlet", "triplet"], "electronic_energies_of_other_low_spins_over_this_one_eV": {"singlet": {"ωB97M-V": 0.05, "PBE0-D3(BJ)": 0.1, "r²SCAN-D4": 0.22, "B2GP-PLYP-D3(BJ)": 0.12, "note": "This is a mixture of spins (⟨S²⟩ is 0.94 in ωB97M-V), so the pure singlet's gap may differ much. It's probably about twice as large."}}, "starts_relaxed": {"by the learned potential": 28, "by DFT": 7}, "in_ωB97X-D3(BJ)": {"parts": [{"part": "Ni", "count": 1, "Hirshfeld_charge_e": -0.4, "Hirshfeld_spin": 1.91}, {"part": "O2CH", "count": 1, "distances_Å": {"Ni–O": [2.28, 2.281]}, "Hirshfeld_charge_e": -0.6, "Hirshfeld_spin": 0.09}], "angles_degrees": {"O–Ni–O": [58]}, "zero_point_energy_eV": 0.625, "harmonic_wavenumbers_cm⁻¹": "138 230 518 812 1071 1358 1413 1653 2892", "atoms_Å": "Ni 0.000 0.000 0.000; O -1.764 1.445 0.068; C -2.526 0.449 0.055; O -2.154 -0.748 0.018; H -3.622 0.644 0.078"}}], "notes_on_the_results": {"doubts": ["The double hybrid lies 0.79 eV outside the other functionals' range for the vertical electron affinity. Either side may be wrong, as where one determinant describes a species badly.", "The singlet of Ni(O2CH)⁻ lies too close to its triplet to be sure of its spin.", "In r²SCAN-D4, Ni slid away from the electronic state that it started in.", "In B2GP-PLYP-D3(BJ), Ni(O2CH)⁻ at the neutral's structure slid away from the electronic state that it started in.", "In CCSD(T) the vertical affinity is above the adiabatic one, by up to 0.15 eV in electronic energy, which a method's own lowest structures and states couldn't give. These are single points on ωB97X-D3(BJ)'s, so at least one of the two values is poor there."]}, "run_times": ["search over shapes, conformers and spins, with the learned potential OrbMol-v2 (5 atoms): 20 s on 4 vCPUs (Intel Xeon).", "ωB97X-D3(BJ) relaxations of a neutral species, with its vibrations, and its single points in four functionals and with spin–orbit coupling, and its ions at that structure, its Hartree–Fock orbitals and its dipole in small fields, in PySCF, 3 runs (1 to 5 atoms): 98 to 581 s each on 4 vCPUs (AMD EPYC).", "CCSD(T) in a quadruple-zeta basis, in PySCF, 6 runs (5 atoms): 270 to 1,606 s each on 16 vCPUs (AMD EPYC, Intel Xeon).", "search over the ions' shapes, conformers and spins, with the learned potential OrbMol-v2, 2 runs (4 to 5 atoms): 30 to 31 s each on 4 vCPUs (AMD EPYC).", "ωB97X-D3(BJ) relaxations of a cation, with its vibrations, and its single points in four functionals and with spin–orbit coupling, in PySCF, 3 runs (1 to 5 atoms): 45 to 511 s each on 4 vCPUs (AMD EPYC).", "ωB97X-D3(BJ) relaxations of an anion, with its vibrations, and its single points in four functionals and with spin–orbit coupling, in PySCF, 3 runs (1 to 5 atoms): 99 to 779 s each on 4 vCPUs (AMD EPYC).", "CCSD(T) in a quadruple-zeta basis, in PySCF, 6 runs (1 to 4 atoms): 13 to 82 s each on 4 vCPUs (AMD EPYC)."]}